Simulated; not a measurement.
{"formula": "BaScSi", "space_group": "P4/nmm", "property": "a calculation that gave no result", "of": {"calculation": "magnetocrystalline anisotropy", "settings": {"functional": "r2SCAN", "self-consistent": false}}, "method": {"name": "magnetocrystalline anisotropy, for the crystal as relaxed in r²SCAN", "program": "dft"}, "notes": ["The remaining notes are on the crystal's structure and ground state.", "r²SCAN can give a metal moments that are too large, or that the real one lacks, and can choose the wrong order."], "structure": {"origin_choice": 2, "cell": {"a": 4.817, "c": 7.583}, "sites": [["Ba", "2c", 0.25, 0.25, 0.3567], ["Sc", "2a", 0.75, 0.25, 0], ["Si", "2c", 0.25, 0.25, 0.8181]], "relaxed_in": "r²SCAN", "starting_structure": "a calculated one from the Alexandria database"}, "ground_state": {"method": "r²SCAN", "program": "dft", "energy_above_hull_meV_per_atom": 46, "magnetic_order": "ferromagnetic"}, "notes_on_the_results": {"notes": ["The anisotropy is not settled, since the spins' response to spin–orbit coupling could not be solved."]}, "run_times": {"this_calculation": ["r²SCAN single point with force-theorem magnetic anisotropy, stopped by an error (6 atoms, 216 k-points, spin-polarised): 20 s on 16 vCPUs (AMD EPYC)."]}}